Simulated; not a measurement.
{"formula": "MnNi", "space_group": "Pm-3m", "property": "dilute substitutional solute", "of": {"solute": "Bi"}, "method": {"name": "r²SCAN supercell, relaxed in a fixed cell and corrected for its strain", "program": "dft", "known_error": "In pure non-magnetic metals, plain r²SCAN missed 22 measured heats of solution by 0.13 eV on average and up to 0.5, 32 changes of volume by 0.6 Å³ and up to 3.8, with transition metals' the worst, and 18 bindings with a vacancy by 0.07 eV and up to 0.2, and all three heats at saturation were 0.3 to 0.7 eV too high; no compound was checked; no magnet was checked in this functional."}, "notes": ["One atom of Bi took the place of one of Mn or Ni in a ferromagnetic supercell of 64 atoms that repeats every 10.1 Å, and the atoms were relaxed in the fixed cell. Each of two unlike sites was calculated.", "The remaining notes are on the crystal's structure and ground state.", "r²SCAN can give a metal moments that are too large, or that the real one lacks, and can choose the wrong order.", "r²SCAN's large moments on Mn made several metals' volumes over 5% too large in our tests."], "structure": {"cell": {"a": 2.921}, "sites": [["Mn", "1a", 0, 0, 0], ["Ni", "1b", 0.5, 0.5, 0.5]], "relaxed_in": "r²SCAN", "starting_structure": "a calculated one from the Materials Project"}, "values": {"replaces": "Mn", "heat_of_solution_from_its_element_eV": 1.82, "chemical_potential_of_the_replaced_atom_for_that_heat_from_its_element_eV": -0.47, "heat_of_solution_at_saturation_eV": 1.82, "change_of_volume_Å3_per_solute_atom": 10.8}, "ground_state": {"method": "r²SCAN", "program": "dft", "energy_above_hull_meV_per_atom": 0, "magnetic_order": "ferromagnetic"}, "notes_on_the_results": {"notes": ["Its heat of solution on Mn is 1.82 eV, counted from rhombohedral Bi (space group R-3m). That is for the growth of the host that favours the solute most, with a chemical potential, counted from the element at 0 K, of −0.47 eV for Mn, in equilibrium with solid MnNi₃ from the Materials Project. The heat would be 2.49 eV on Ni, in the growth that favours each. So those differences needn't be site preferences. The Bi prefers the site of Mn to that of Ni by 1.14 eV where the host is grown poorest in Mn, and the site of Mn to that of Ni by 0.21 eV where it is poorest in Ni. None of the compounds of Bi that were calculated would form first in that growth, so the heat at saturation is the same. The higher the heat at saturation, the less dissolves.", "With the Bi on Mn, relaxing moves the nearest atoms: 8 Ni by 0.10 Å outwards; 6 Mn by 0.04 Å outwards. The Bi stays on the site, and as nearest neighbours has 8 Ni at 2.63 Å and 6 Mn at 2.96 Å. By the cell's stress and the host's bulk modulus, each atom of Bi would swell the crystal by 10.8 Å³, or 86% of a mean atom's volume. For the fixed cell's strain, 0.04 eV has been taken off its energy there. For a large misfit, larger cells changed the heats by up to 0.2 eV in our three tests, and may change them by more. The Bi has next to no moment. It changes the crystal's net moment by −5.11 μB.", "On Ni the Bi would change the volume by +17.2 Å³, and has 8 Mn at 2.67 Å and 6 Ni at 2.96 Å.", "No site between the atoms was calculated. Each cell was relaxed again after the Bi had been pushed 0.3 Å off its place, so that no symmetry could hold it. That gained no more than 0.02 eV. A lower form may still have been missed. Zero-point motion and the entropy of vibrations are left out."]}, "run_times": {"this_property": ["Choice of a supercell: 3 s on 16 vCPUs (AMD EPYC).", "r²SCAN single point (2 atoms, 6,912 k-points, spin-polarised): 10 s on 4 vCPUs (AMD EPYC).", "r²SCAN single point, 2 runs (2 atoms, 6,912 k-points, spin-polarised): 9 s each on 4 vCPUs (AMD EPYC).", "r²SCAN single point, 2 runs (64 atoms, 6×6×6 k-mesh, spin-polarised): 1.8 to 2.2 min each on 16 vCPUs (AMD EPYC).", "r²SCAN relaxation in a fixed cell, 6 runs (64 atoms, 3×3×3 k-mesh, spin-polarised): from 36 s (4 steps) to 5.5 min (5 steps) on 16 vCPUs (AMD EPYC), summing to 14 min.", "Together these used 4.7 vCPU-hours.", "Its runs, timed or not, include those on the perfect crystal, but not any shared ones behind its elements' energies and its competing phases."]}}